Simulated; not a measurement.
{"formula": "NiRh4Al3", "space_group": "P4/mmm", "property": "surface energy and work function", "of": {"face": "(0 0 1)", "terminations": ["2 Rh, with 2 Al at 1.47 Å beneath it as cut", "NiAl, with 2 Rh at 1.49 Å beneath it as cut"]}, "method": {"name": "r²SCAN on a slab", "program": "dft", "known_error": "In our r²SCAN tests on four faces of Fe and Ni, work functions were 0.25 to 1.0 eV too low, and Fe's mean surface energy matched measurement; other magnets' are untested."}, "notes": ["The slab was started in the crystal's magnetic order, and no other was tried at the face.", "The surface stress is rough: in our test on one face of a metal, it went from 0.8 to 1.9 N/m with the mesh and the thickness.", "The moments are sizes, for each element's outermost atoms, however deep those lie. Each is within a sphere whose radius is about 0.4 of its atom's shortest bond, so a change in that bond at the face changes the value by that alone.", "The cut breaks 22.7 Ni–Rh (2.57 Å), 22.7 Rh–Al (2.57 to 2.58 Å), 11.4 Rh–Rh (2.97 to 3.00 Å), 5.7 Al–Al (2.96 Å) and 5.7 Ni–Al (2.96 Å) bonds per nm², for the two new faces together.", "The slab's two sides differ, so its energy and stress are their means, and any pair of numbers is in the order of the terminations.", "The slab is bare and stoichiometric. A learned potential (PET-OMat) chose its cut and starting positions, from which r²SCAN relaxed it, with its middle held. A reconstruction may have been missed, and no other thickness was tried.", "The remaining notes are on the crystal's structure and ground state.", "r²SCAN can give a metal moments that are too large, or that the real one lacks, and can choose the wrong order."], "caution": "The crystal's structure or ground state is in some doubt; see the notes after the results.", "values": {"mean_surface_energy_J_per_m2": 2.57, "work_function_eV": [4.16, 3.85], "mean_tensile_surface_stress_averaged_over_directions_N_per_m": 2.5, "outer_atoms_move_out_from_slab_middle_A": [{"Rh": -0.1}, {"Ni": 0.03, "Al": -0.11}], "moment_within_spheres_of_topmost_atoms_μB": [{"Ni": 1.13}, {"Ni": 0.99}], "their_moment_within_spheres_in_the_crystal_μB": [{"Ni": 1.13}, {"Ni": 1.13}]}, "structure": {"cell": {"a": 4.194, "c": 5.929}, "sites": [["Ni", "1a", 0, 0, 0], ["Rh", "4i", 0, 0.5, 0.2517], ["Al", "1b", 0, 0, 0.5], ["Al", "1c", 0.5, 0.5, 0], ["Al", "1d", 0.5, 0.5, 0.5]], "relaxed_in": "r²SCAN", "starting_structure": "a calculated one from the Alexandria database", "slab": {"atoms": 32, "thickness_A": 11.9, "surface_cell": {"a": 4.2, "b": 8.37, "gamma": 90.0}}}, "ground_state": {"method": "r²SCAN", "program": "dft", "energy_above_hull_meV_per_atom": 5, "magnetic_order": "ferromagnetic", "kind_of_order_is_decided_in_this_method": false}, "notes_on_the_results": {"notes": ["The remaining notes are on the crystal's structure and ground state.", "The magnetic order is undecided, since an order that lay near or below parallel spins in rougher runs has no final run on this structure."]}, "run_times": {"this_property": ["The learned potential PET-OMat, first guess at the structure, which DFT may not use (16 atoms): 10 s on 4 vCPUs (AMD EPYC).", "The learned potential PET-OMat, screening and relaxations of candidate slabs, 5 runs: from 21 s (at most 96 atoms, 1 face) to 75 s (at most 96 atoms, 11 faces) on 16 vCPUs, summing to 3.4 min.", "r²SCAN relaxation in a fixed cell, 5 runs (spin-polarised, cell with vacuum): from 52 s (32 atoms, 45 k-points, 4 steps) to 4.6 min (48 atoms, 25 k-points, 5 steps) on 16 vCPUs, summing to 12 min.", "r²SCAN single point, 8 runs (spin-polarised): from 27 s (16 atoms, 1,040 k-points) to 3.6 min (32 atoms, 130 k-points, cell with vacuum) on 16 vCPUs, summing to 16 min.", "Together these used 8.5 vCPU-hours.", "These runs were for 5 cuts of its faces together."]}}